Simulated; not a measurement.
{"formula": "AcTc2O8I", "space_group": "P-3m1", "property": "Bader charges", "method": {"name": "r²SCAN, with Bader's analysis of the density", "program": "our DFT code", "known_error": "In our tests on over 100 crystals, our DFT code's and VASP's mean charges of an element differed by 0.01 e in the median, and by about 0.3 e at most, in perchlorates, where our DFT code's match a calculation with all the electrons."}, "notes": ["Sites are numbered by element in the order of the structure's list, and are given only where an element's atoms differ by 0.05 e or more.", "A Bader charge is not an oxidation state: in a salt it's usually smaller, and in an alloy it also counts how the atoms share the space.", "Our own script averages the atoms' charges, and gives any maximum of the density on a bond between two like atoms of a non-metal or metalloid to those atoms.", "The values leave out spin–orbit coupling.", "The remaining notes are on the crystal's structure and ground state.", "The gap in r²SCAN is typically 20 to 30% too narrow, by our tests.", "With spin–orbit coupling a gap in r²SCAN is usually too narrow, so it needn't be nearer the real one than the gap without."], "structure": {"cell": {"a": 7.048, "c": 6.689}, "sites": [["Ac", "1a", 0, 0, 0], ["Tc", "2d", "1/3", "2/3", 0.2085], ["O", "2d", "1/3", "2/3", 0.4594], ["O", "6i", 0.2001, 0.7999, 0.1229], ["I", "1b", 0, 0, 0.5]], "relaxed_in": "r²SCAN", "starting_structure": "a calculated one from the Alexandria database"}, "values": {"mean_charges_e": {"Ac": 2.4, "Tc": 2.64, "O": -0.88, "I": -0.62}, "charges_of_unlike_sites_e": {"O1": -0.72, "O2": -0.94}, "mean_basin_volumes_Å3": {"Ac": 23.0, "Tc": 11.5, "O": 18.9, "I": 54.1}}, "ground_state": {"method": "r²SCAN", "program": "our DFT code", "energy_above_hull_meV_per_atom": 0, "magnetic_order": "none"}, "notes_on_the_results": {"notes": ["The basins leave out 13% of the cell, where the density is under 0.001 electrons per bohr³."]}, "run_times": {"this_property": ["Our DFT code, r²SCAN single point with Bader charges (12 atoms, 144 k-points): 28 s on 4 vCPUs (Intel Xeon)."]}}